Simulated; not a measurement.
{"formula": "BaMo3O10", "space_group": "P2_1/c", "property": "orbital make-up of the electronic states", "method": {"name": "r²SCAN, with Löwdin's projections of the states", "program": "our DFT code", "known_error": "In our tests on 61 crystals, our DFT code and VASP agreed within 0.05 eV on a centre and 1 point on a share nine times in ten, but another choice of orbitals often changes a share by 10 to 60% of itself, and typically moves a centre by 0.1 eV, or by 0.3 for an early metal's d and 0.7 for a metal's p."}, "notes": ["Our DFT code projects the states on free atoms' orbitals, made orthogonal by Löwdin's method, and our own script averages over energy, so counts and shares are approximate.", "A shell's centre is the mean energy of the middle 80% of its filled states, over all its element's atoms, and its marks are the means around their 10% and 90% points. Its count includes its share of the bonds, so a formally empty shell has one too.", "What a shell has below the lowest energy that is counted, as in the 2s bands of N, O and F, is left out, so its count can be short.", "Energies are from the valence-band top, and states are counted down to −12 eV, or −17 for Ba 5p. A shell may have gaps between its marks, so its centre is a mean and needn't be a level. Weight in a distant band can pull a mark far out, and the centre too.", "The shares of the highest filled and the lowest empty state are means over any states that are degenerate with them. Those within 0.3 eV can differ, since a flatter band nearby can outweigh that state.", "The rest of the states lies in shells that aren't named, such as most elements' outer s, or in no orbital, as between the atoms. Most metals' empty p shells aren't projected on, so their neighbours' counts and shares take in part of that weight.", "The empty d shell of Ba is projected on for the shares, and not for the counts.", "The d shell of Ba is wide enough to take in part of the neighbours' states, so its weight in the filled states can be too high.", "These states are calculated without spin–orbit coupling, which would split Ba 5p.", "The remaining notes are on the crystal's structure and ground state.", "The gap in r²SCAN is typically 20 to 30% too narrow, by our tests."], "values": {"filled_shells": {"Ba 5p": {"electrons_per_atom": 5.9, "centre_eV": -10.09, "lower_mark_eV": -10.2, "upper_mark_eV": -9.4}, "Mo 4d": {"electrons_per_atom": 3.3, "centre_eV": -3.84, "lower_mark_eV": -5.3, "upper_mark_eV": -2.3}, "O 2p": {"electrons_per_atom": 4.8, "centre_eV": -2.13, "lower_mark_eV": -4.7, "upper_mark_eV": -0.4}}, "shares_within_0.3_eV_of_the_valence_band_top_percent": {"O 2p": 97, "Mo 4d": 1, "the rest": 2}, "shares_within_0.3_eV_of_the_conduction_band_bottom_percent": {"Mo 4d": 67, "O 2p": 29, "Ba 5d": 1, "the rest": 3}, "shares_of_the_highest_filled_state_percent": {"O 2p": 97, "Mo 4d": 1, "Ba 5d": 1, "the rest": 2}, "shares_of_the_lowest_empty_state_percent": {"Mo 4d": 68, "O 2p": 27, "Ba 5d": 2, "the rest": 3}}, "structure": {"cell": {"a": 7.064, "b": 7.571, "c": 15.137, "beta": 106.35}, "sites": [["Ba", "4e", 0.1779, 0.1278, 0.3165], ["Mo", "4e", 0.2818, 0.137, 0.6002], ["Mo", "4e", 0.3296, 0.6473, 0.6348], ["Mo", "4e", 0.3479, 0.6276, 0.4148], ["O", "4e", 0.1069, 0.1468, 0.6607], ["O", "4e", 0.111, 0.6113, 0.6617], ["O", "4e", 0.1466, 0.1297, 0.4877], ["O", "4e", 0.189, 0.6152, 0.3066], ["O", "4e", 0.1961, 0.6359, 0.4909], ["O", "4e", 0.3439, 0.6128, 0.1195], ["O", "4e", 0.3663, 0.1205, 0.1149], ["O", "4e", 0.4332, 0.6394, 0.9157], ["O", "4e", 0.4318, 0.1128, 0.929], ["O", "4e", 0.4954, 0.135, 0.7577]], "relaxed_in": "r²SCAN", "starting_structure": "a calculated one from the Alexandria database"}, "ground_state": {"method": "r²SCAN", "program": "our DFT code", "energy_above_hull_meV_per_atom": 6, "magnetic_order": "none"}, "notes_on_the_results": {"notes": ["The highest energy at which Ba 5p holds most of the states is −10.00 eV, and the next band begins 4.05 eV above that."]}, "run_times": {"this_property": ["Our DFT code, r²SCAN single point with density of states, 2 runs (56 atoms, 48 k-points, 256-point k-mesh for the density of states): 4.3 to 4.9 min each on 16 vCPUs (AMD EPYC).", "Of these, the runs added for the analysis of the shells (methods run: r²SCAN) used 68 vCPU-minutes.", "Of these, the runs added for the analysis of the band edges (methods run: r²SCAN) used 78 vCPU-minutes.", "A calculation may also rest on runs that weren't added for it."]}}